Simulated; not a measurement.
{"formula": "Sr3CdIrO6", "space_group": "R-3c", "property": "phonon spectrum", "method": {"name": "harmonic phonons by finite displacements in r²SCAN", "program": "The DFT code for the forces and phonopy 4.13 for the interpolation, with our own scripts for the force constants and sums", "known_error": "In our tests on crystals that r²SCAN makes magnetic metals, the highest optical frequency at Γ, without any longitudinal shift, was typically 4% from the measured one and at worst 19% (12 crystals), but it gave a stable ferromagnet (hcp Co) a large imaginary mode in two programs."}, "notes": ["The force constants are from frozen waves at 6 distinct wavevectors, on a superlattice that is at least 13 Å across.", "The k-mesh stands for a supercell 38 Å across, and not the 48 or more that we aim at in a metal, to keep within our limits on one calculation's memory and time.", "Its magnetic state has less symmetry than its space group, as has any distortion that comes with it, which can split modes, and where it makes two kinds of one named point, the softer is listed.", "The electrons are smeared by 0.15 eV, which weakens any anomaly that comes from the Fermi surface.", "The sums over the modes are given whether or not the crystal survives to each temperature, and leave out anharmonicity, thermal expansion, the electrons' part and the spins' part.", "The k-points can move a metal's low modes far: in our tests a denser mesh raised one by half in one metal, and made a large imaginary one real in another.", "The spectrum is that of this magnetic state, and weak moments that the real metal lacks could hide an instability.", "An instability that the Fermi surface causes between the calculated wavevectors could be missed, as could a weak one to a uniform strain.", "The Debye temperature is that of a Debye spectrum with the same mean frequency, and can lie far from the usual one, which rests on the sound waves.", "The dispersion's lines are in the reciprocal axes of the conventional cell, and run from Γ up to the wave that doubles the primitive cell. A point with * is interpolated, which is least sure for the lowest branches, and can make a real mode imaginary. The moments make some equivalent directions unlike. Each line is only one of those, and its indices don't say which.", "Wavevectors q are in the reciprocal axes of the conventional cell.", "The values leave out spin–orbit coupling.", "The remaining notes are on the crystal's structure and ground state.", "The ground state's two gaps alone don't show whether spin–orbit coupling has inverted the bands.", "The magnetic orders were compared without spin–orbit coupling, which is strong on Ir, and can change which is lowest.", "r²SCAN can choose the wrong magnetic order, or give one to a crystal that really has none."], "caution": "Some of these results are doubtful; see the notes after them.", "structure": {"cell": {"a": 9.629, "c": 11.688}, "sites": [["Sr", "18e", 0.3625, 0, 0.25], ["Cd", "6a", 0, 0, 0.25], ["Ir", "6b", 0, 0, 0], ["O", "36f", 0.0215, 0.1776, 0.3946]], "relaxed_in": "r²SCAN", "starting_structure": "a calculated one from the Materials Project"}, "values": {"has_imaginary_modes": false, "highest_frequency_cm-1": 610, "optical_frequencies_at_gamma_cm-1": [82, 84, 106, 111, 113, 114, 116, 116, 118, 119, 119, 123, 127, 132, 145, 150, 151, 154, 158, 159, 170, 174, 177, 178, 181, 183, 203, 216, 221, 229, 236, 242, 254, 262, 298, 313, 319, 320, 320, 323, 328, 346, 358, 361, 363, 365, 380, 381, 395, 430, 469, 474, 479, 485, 494, 501, 507, 516, 530, 534, 541, 554, 610], "frequencies_at_zone_boundary_cm-1": {"q = (1/2, 0, 1/2)": [60, 63, 69, 70, 97, 98, 107, 107, 109, 111, 117, 119, 124, 124, 126, 129, 132, 133, 138, 141, 148, 148, 163, 166, 177, 178, 180, 181, 205, 205, 210, 211, 230, 230, 241, 244, 281, 285, 310, 313, 322, 323, 340, 343, 347, 355, 361, 366, 370, 373, 379, 384, 445, 448, 470, 477, 488, 490, 510, 518, 519, 525, 529, 542, 584, 587], "q = (0, 1/2, 1)": [74, 79, 80, 85, 87, 92, 95, 97, 101, 113, 120, 121, 121, 128, 137, 138, 140, 141, 144, 150, 152, 153, 156, 160, 169, 171, 172, 174, 188, 194, 194, 210, 219, 229, 255, 270, 278, 298, 303, 311, 322, 323, 333, 343, 346, 356, 358, 362, 370, 372, 376, 404, 429, 447, 458, 477, 488, 504, 506, 525, 526, 529, 531, 539, 576, 588], "q = (0, 0, 3/2)": [86, 86, 92, 92, 104, 104, 104, 104, 107, 107, 113, 113, 118, 118, 123, 123, 144, 144, 146, 146, 154, 154, 163, 163, 166, 166, 172, 172, 194, 194, 205, 205, 225, 225, 237, 237, 296, 296, 313, 313, 322, 322, 346, 346, 351, 351, 363, 363, 368, 368, 375, 375, 441, 441, 474, 474, 499, 499, 510, 510, 529, 529, 560, 560, 564, 564]}, "dispersion_cm-1": {"(ζ, 0, 0)": {"ζ = 0": [0, 0, 0, 82, 84, 106, 111, 113, 114, 116, 116, 118, 119, 119, 123, 127, 132, 145, 150, 151, 154, 158, 159, 170, 174, 177, 178, 181, 183, 203, 216, 221, 229, 236, 242, 254, 262, 298, 313, 319, 320, 320, 323, 328, 346, 358, 361, 363, 365, 380, 381, 395, 430, 469, 474, 479, 485, 494, 501, 507, 516, 530, 534, 541, 554, 610], "ζ = 3/4*": [71, 75, 76, 78, 96, 97, 101, 103, 106, 111, 114, 119, 119, 124, 135, 136, 136, 145, 146, 149, 150, 157, 160, 166, 171, 171, 177, 181, 181, 192, 207, 209, 211, 220, 245, 271, 286, 295, 305, 312, 318, 326, 334, 339, 353, 354, 360, 365, 368, 372, 375, 402, 430, 448, 474, 480, 495, 502, 507, 507, 517, 524, 544, 556, 572, 584], "ζ = 3/2": [74, 79, 80, 85, 87, 92, 95, 97, 101, 113, 120, 121, 121, 128, 137, 138, 140, 141, 144, 150, 152, 153, 156, 160, 169, 171, 172, 174, 188, 194, 194, 210, 219, 229, 255, 270, 278, 298, 303, 311, 322, 323, 333, 343, 346, 356, 358, 362, 370, 372, 376, 404, 429, 447, 458, 477, 488, 504, 506, 525, 526, 529, 531, 539, 576, 588]}, "(ζ, ζ, 0)": {"ζ = 0": [0, 0, 0, 82, 84, 106, 111, 113, 114, 116, 116, 118, 119, 119, 123, 127, 132, 145, 150, 151, 154, 158, 159, 170, 174, 177, 178, 181, 183, 203, 216, 221, 229, 236, 242, 254, 262, 298, 313, 319, 320, 320, 323, 328, 346, 358, 361, 363, 365, 380, 381, 395, 430, 469, 474, 479, 485, 494, 501, 507, 516, 530, 534, 541, 554, 610], "ζ = 1/3*": [57, 60, 79, 86, 90, 93, 95, 105, 106, 114, 116, 119, 122, 125, 126, 133, 136, 138, 147, 152, 156, 159, 163, 164, 168, 172, 175, 179, 187, 201, 207, 211, 218, 220, 242, 272, 284, 289, 306, 314, 323, 325, 332, 340, 348, 354, 357, 365, 370, 373, 375, 401, 430, 453, 471, 484, 493, 494, 502, 510, 514, 527, 541, 556, 565, 595], "ζ = 1/2": [74, 78, 80, 84, 85, 90, 93, 100, 103, 111, 116, 118, 121, 124, 136, 139, 142, 143, 147, 151, 154, 156, 157, 163, 170, 171, 173, 174, 189, 192, 199, 212, 218, 218, 243, 278, 281, 296, 304, 312, 326, 328, 335, 339, 348, 353, 354, 365, 371, 371, 378, 403, 429, 449, 467, 489, 490, 497, 499, 509, 515, 527, 552, 562, 565, 586]}, "(0, 0, ζ)": {"ζ = 0": [0, 0, 0, 82, 84, 106, 111, 113, 114, 116, 116, 118, 119, 119, 123, 127, 132, 145, 150, 151, 154, 158, 159, 170, 174, 177, 178, 181, 183, 203, 216, 221, 229, 236, 242, 254, 262, 298, 313, 319, 320, 320, 323, 328, 346, 358, 361, 363, 365, 380, 381, 395, 430, 469, 474, 479, 485, 494, 501, 507, 516, 530, 534, 541, 554, 610], "ζ = 3/4*": [56, 58, 85, 87, 89, 99, 102, 104, 105, 106, 114, 119, 119, 124, 126, 132, 142, 146, 148, 152, 153, 155, 157, 161, 162, 175, 181, 182, 191, 192, 206, 214, 217, 218, 251, 261, 280, 300, 304, 310, 313, 317, 340, 340, 359, 360, 363, 366, 369, 374, 376, 391, 442, 443, 472, 479, 489, 504, 506, 511, 517, 525, 531, 564, 568, 585], "ζ = 3/2": [86, 86, 92, 92, 104, 104, 104, 104, 107, 107, 113, 113, 118, 118, 123, 123, 144, 144, 146, 146, 154, 154, 163, 163, 166, 166, 172, 172, 194, 194, 205, 205, 225, 225, 237, 237, 296, 296, 313, 313, 322, 322, 346, 346, 351, 351, 363, 363, 368, 368, 375, 375, 441, 441, 474, 474, 499, 499, 510, 510, 529, 529, 560, 560, 564, 564]}}, "density_of_states": {"bin_width_cm-1": 40, "percent_of_modes": [0, 4, 14, 16, 10, 7, 3, 6, 9, 8, 1, 4, 8, 5, 3, 0]}, "mean_frequency_cm-1": 271, "mean_frequency_by_element_cm-1": {"Sr": 139, "Cd": 131, "Ir": 191, "O": 374}, "debye_temperature_of_the_mean_frequency_K": 520, "widest_gap_cm-1": 25, "branch_groups": [{"branches": 52, "range_cm-1": [0, 404], "kinetic_energy_percent": {"O": 44, "Sr": 35, "Cd": 11, "Ir": 10}}, {"branches": 14, "range_cm-1": [429, 610], "kinetic_energy_percent": {"O": 94}}], "zero_point_energy_meV_per_atom": 50.4, "vibrational_free_energy_meV_per_atom": {"50 K": 50, "100 K": 48, "200 K": 35, "298 K": 14, "600 K": -91, "1000 K": -288}, "vibrational_entropy_J_per_K_mol_atoms": {"50 K": 1.9, "100 K": 7.0, "200 K": 17.1, "298 K": 24.9, "600 K": 40.8, "1000 K": 53.2}, "isochoric_heat_capacity_J_per_K_mol_atoms": {"50 K": 4.4, "100 K": 10.8, "200 K": 18.0, "298 K": 21.1, "600 K": 23.8, "1000 K": 24.5}, "isochoric_specific_heat_at_298_K_J_per_g_K": 0.35, "mean_on_site_force_constant_N_per_m": {"Sr": 108, "Cd": 143, "Ir": 626, "O": 146}, "rms_displacement_along_one_axis_at_298_K_Å": {"Sr": 0.078, "Cd": 0.082, "Ir": 0.057, "O": 0.085}, "rms_displacement_along_one_axis_at_0_K_Å": {"Sr": 0.039, "Cd": 0.037, "Ir": 0.026, "O": 0.058}, "rms_displacement_by_axis_at_298_K_Å": {"Sr": {"c": 0.079, "perpendicular to c": 0.078}, "Cd": {"c": 0.063, "perpendicular to c": 0.09}, "Ir": {"c": 0.054, "perpendicular to c": 0.059}, "O": {"c": 0.083, "perpendicular to c": 0.086}}}, "ground_state": {"method": "r²SCAN", "program": "dft", "energy_above_hull_meV_per_atom": 0, "magnetic_order": "ferromagnetic", "kind_of_order_is_decided_in_this_method": false}, "notes_on_the_results": {"notes": ["The zone's boundary is listed only where a wave doubles the cell. The softest mode there has 36% of its kinetic energy on Sr, 30% on Cd, 21% on Ir and 13% on O, and moves the atoms mostly perpendicular to c.", "It's calculated as a metal, without LO–TO splitting, so if the real crystal has a gap, the top of each band of modes may be too low.", "The forces are those of its calculated ferromagnetic order at 0 K.", "The remaining notes are on the crystal's structure and ground state.", "The magnetic order is undecided, since the lowest states are too close to rank with confidence.", "A distortion to a lower symmetry strains the crystal by up to 0.9% and shifts atoms by up to 0.04 Å, which is averaged out in the structure that is given.", "Without a U, the gap in r²SCAN of a compound with moments on an open d shell can be several times too narrow."]}, "run_times": {"this_property": ["r²SCAN single point, 161 runs (spin-polarised): from 37 s (22 atoms, 128 k-points) to 3.2 min (44 atoms, 4×4×4 k-mesh) on 16 vCPUs (AMD EPYC), summing to 5.6 h.", "phonopy, phonon spectrum and thermal properties from given force constants (22 atoms): 2 s on 4 vCPUs (Intel Xeon).", "phonopy, phonon density of states from given force constants (22 atoms): 2 s on 4 vCPUs (AMD EPYC).", "phonopy, phonon dispersion from given force constants (22 atoms): 1 s on 4 vCPUs (Intel Xeon).", "Together these used 90 vCPU-hours."]}}